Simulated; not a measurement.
{"formula": "Cr3C", "space_group": "Pnma", "property": "electron–phonon coupling and superconductivity", "method": {"name": "An attempt at harmonic phonons and their coupling to the electrons by linear response in r²SCAN, without spin–orbit coupling, and then at the isotropic Eliashberg equations, with an assumed μ* of 0.13, the conventional value (arXiv:cond-mat/9604124), which we take at the phonons' root mean square energy", "program": "dft", "known_error": "In our tests on 39 superconductors it gave 0.3 to 5.5 times the measured transition temperature, and typically 1.3 times, on 20 its λ was typically 1.5 times the value inferred from experiment, and a few metals that hardly superconduct, or don't, got transitions of up to 12 K."}, "notes": ["With an eighth of the points on the mesh for the Fermi surface, λ comes out within 1%, and the transition within 0.1 K. The full mesh's density of states is within 3% of the converged one. The phonons' own mesh wasn't refined. At q = (0, 0.5, 0), q = (0, 0.5, 0.5), q = (0.5, 0.5, 0) and q = (0.5, 0.5, 0.5) in the reciprocal axes of the cell that is given, where a distortion would double the primitive cell, the phonons are merely interpolated, so an instability there could be missed.", "Spin fluctuations are left out, and if they are strong here they would lower the transition, or remove it.", "In our test, V and two compounds of Ni got three to five times their measured transitions, and other crystals that are rich in V, Cr or Ni may too.", "The remaining notes are on the crystal's structure and ground state.", "r²SCAN puts the magnetic metals Cr, Fe and Co too low in energy beside many of their compounds, so one that has been made can seem unstable, most of all where that element is among its competing phases.", "r²SCAN can give a metal moments that are too large, or that the real one lacks, and can choose the wrong order."], "caution": "Some of these results are doubtful; see the notes after them.", "values": {"electron_phonon_coupling_lambda": null, "superconducting_temperature_K": null}, "structure": {"cell": {"a": 5.195, "b": 6.581, "c": 4.56}, "sites": [["Cr", "4c", 0.0272, 0.25, 0.1538], ["Cr", "8d", 0.1764, 0.0571, 0.6594], ["C", "4c", 0.3744, 0.25, 0.9326]], "relaxed_in": "r²SCAN", "starting_structure": "a calculated one from the Materials Project"}, "ground_state": {"method": "r²SCAN", "program": "dft", "energy_above_hull_meV_per_atom": 113, "magnetic_order": "ferrimagnetic"}, "notes_on_the_results": {"notes": ["No value is given. The ground state has moments, which a run in PBEsol didn't keep, and this calculation is of the crystal without them.", "The run's numbers follow all the same. They may be far off.", "The DFT code relaxed the crystal again in r²SCAN, where its volume is 1.9% smaller. Linear response gave its harmonic phonons and their coupling to the electrons, on a mesh that stands for a supercell 11 Å wide. The electrons' smearing of 0.4 eV, with which the phonons were calculated, can hide a weak charge-density wave. For the sums over the Fermi surface, the phonons and their coupling were interpolated onto a much denser mesh.", "Coupling: λ = 0.72, with 0.78 states per eV per atom at r²SCAN's Fermi level. The phonons that couple have a logarithmic mean of 28.3 meV and a root mean square of 32.3 meV, so λ⟨ω²⟩ = 749 meV². That product goes inversely as the mass of the atoms that move, so it weighs light atoms most, and compares the strength of scattering only between crystals of like masses. The highest phonon is 87.1 meV.", "Phonons under 28.4 meV give half of λ. By wavevector, the 45% of the zone that couples most strongly gives half. The three lowest of the 48 branches give 11%. By the atoms that move, Cr gives 0.66 and C gives 0.06.", "Transition: the isotropic Eliashberg equations give 8.9 K with an assumed repulsion of μ* = 0.13 at the phonons' root mean square energy, 11.8 K with 0.10 and 6.4 K with 0.16. McMillan's formula gives 9.4 K, and Allen and Dynes's 9.7 K.", "The anisotropic equations, which let the gap vary over the Fermi surface as it can in a clean crystal, and follow the density of states away from the Fermi level, give 9.3 K. At a quarter of that temperature, the middle 90% of the states at the Fermi level have gaps of 1.28 to 1.67 meV, a spread of 27% of their mean.", "The coupling makes the electrons 1 + λ = 1.72 times as heavy, and with that their heat capacity over the temperature is γ = 12.61 mJ/(mol K²) per formula unit. The bands alone give a plasma energy of E = 2.8 eV and a Fermi speed of v = 0.19 × 10⁶ m/s, in the mean over directions. Without defects, the London penetration depth is then ħc√(1 + λ)/E = 91 nm. Mitrović's fit gives a superconducting gap of Δ = 1.39 meV for the isotropic transition, and so a coherence length of ħv/(πΔ(1 + λ)) = 17.1 nm."]}, "run_times": {"this_property": ["r²SCAN single point (16 atoms, 72 k-points): 8 s on 4 vCPUs (Intel Xeon).", "r²SCAN single point (16 atoms, 560 k-points): 11 s on 16 vCPUs (Intel Xeon).", "r²SCAN relaxation (16 atoms, 240 k-points, 7 steps): 11 s on 16 vCPUs (AMD EPYC).", "r²SCAN DFPT electron–phonon coupling with its ground state, Boltzmann resistivity and Eliashberg equations (16 atoms, 216 k-points, 8-point q-mesh, 4,096-point fine k- and q-mesh): 82 min on 60 vCPUs (AMD EPYC).", "Together these used 82 vCPU-hours."]}}